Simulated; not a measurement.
{"formula": "NiRh4CuGa2", "space_group": "P4/mmm", "property": "Bader charges", "method": {"name": "r²SCAN, with Bader's analysis of the density", "program": "our DFT code", "known_error": "In our tests on over 100 crystals, our DFT code's and VASP's mean charges of an element differed by 0.01 e in the median, and by about 0.3 e at most, in perchlorates, where our DFT code's match a calculation with all the electrons."}, "notes": ["A Bader charge is not an oxidation state: in a salt it's usually smaller, and in an alloy it also counts how the atoms share the space.", "Our own script averages the atoms' charges, and gives any maximum of the density on a bond between two like atoms of a non-metal or metalloid to those atoms.", "Electrons between the atoms, as in an electride, count as an atom's unless the density has a maximum there.", "The remaining notes are on the crystal's structure and ground state.", "r²SCAN can give a metal moments that are too large, or that the real one lacks, and can choose the wrong order."], "values": {"mean_charges_e": {"Ni": 0.32, "Rh": -0.45, "Cu": 0.23, "Ga": 0.63}, "mean_basin_volumes_Å3": {"Ni": 10.2, "Rh": 15.6, "Cu": 10.3, "Ga": 10.7}}, "structure": {"cell": {"a": 4.189, "c": 5.939}, "sites": [["Ni", "1a", 0, 0, 0], ["Rh", "4i", 0, 0.5, 0.2474], ["Cu", "1d", 0.5, 0.5, 0.5], ["Ga", "1b", 0, 0, 0.5], ["Ga", "1c", 0.5, 0.5, 0]], "relaxed_in": "r²SCAN", "starting_structure": "a calculated one from the Open Quantum Materials Database"}, "ground_state": {"method": "r²SCAN", "program": "our DFT code", "energy_above_hull_meV_per_atom": 9, "magnetic_order": "ferromagnetic"}, "run_times": {"this_property": ["Our DFT code, r²SCAN single point with Bader charges (8 atoms, 1,152 k-points, spin-polarised): 85 s on 4 vCPUs (AMD EPYC)."]}}